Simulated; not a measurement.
{"formula": "TaRhGa2", "space_group": "P4/mmm", "property": "plasma frequency and Fermi velocity", "method": {"name": "r²SCAN", "program": "The DFT code and BoltzTraP2 26.3.1", "known_error": "In our tests on 28 metals, its plasma frequencies missed the measured ones by 13% in the median and were mostly too high, most of all in the magnets Fe and FeSn, at 1.7 and 2.6 times the measured."}, "notes": ["BoltzTraP2 interpolated the bands from 765 irreducible k-points. The sums over the Fermi surface are at 300 K, without spin–orbit coupling. The plasma frequency is Drude's, unscreened. All electrons are taken to have one mean free path λ, which isn't calculated. Correlations that make electrons heavier are left out."], "values": {"plasma_frequency_eV": 4.99, "rms_fermi_velocity_1e5_m_per_s": 6.54, "resistivity_times_mean_free_path_1e-16_ohm_m2": 14.1, "lowest_plasma_frequency_eV": 4.98, "highest_plasma_frequency_eV": 5.0, "resistivity_times_mean_free_path_along_best_axis_1e-16_ohm_m2": 14.0, "resistivity_times_mean_free_path_along_worst_axis_1e-16_ohm_m2": 14.2}, "structure": {"cell": {"a": 2.951, "c": 6.83}, "sites": [["Ta", "1a", 0, 0, 0], ["Rh", "1b", 0, 0, 0.5], ["Ga", "2h", 0.5, 0.5, 0.2773]], "relaxed_in": "r²SCAN", "starting_structure": "a calculated one from the Alexandria database"}, "ground_state": {"method": "r²SCAN", "program": "dft", "energy_above_hull_meV_per_atom": 104, "magnetic_order": "none"}, "notes_on_the_results": {"notes": ["The plasma frequency is 4.98 eV in the ab plane and 5.00 along c, with a root mean square of 4.99. On their own k-mesh, these sums have 0.33 states per eV and atom at the Fermi level.", "The resistivity times λ is 14.2 × 10⁻¹⁶ Ω m² in the ab plane and 14.0 along c, with a harmonic mean of 14.1."]}, "run_times": {"this_property": ["r²SCAN single point with band energies, 5 runs (4 atoms, 726 k-points): from 5 s (bands at 126 k-points) to 18 s (bands at 765 k-points) on 4 vCPUs, summing to 56 s.", "BoltzTraP2, band interpolation and Boltzmann transport, 3 runs (4 atoms, 5 bands): from 11 s (126 irreducible k-points) to 12 s (765 irreducible k-points) on 4 vCPUs (AMD EPYC), summing to 35 s.", "Together these used 6.1 vCPU-minutes."]}}